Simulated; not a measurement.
{"formula": "Y2ScRu5B2", "space_group": "P4/mbm", "property": "Mössbauer parameters", "of": {"nucleus": "99Ru"}, "method": {"name": "r²SCAN", "program": "dft", "known_error": "In our tests its isomer shifts missed 11 measured ones by 0.06 mm/s on average, of a range of 1.9."}, "notes": ["The parameters are for atoms at rest. Velocities are for the γ ray of 89.4 keV. The coupling is eQVzz, for the excited level's tabulated quadrupole moment Q of +231 mb (Stone, IAEA, INDC(NDS)-0833, 2021). A site's number counts its element's sites in the structure's order.", "The isomer shift is against Ru metal, from the density at the nucleus by a straight line that is fitted to the measured shifts of 11 sites. Four of those are complex ions, which we calculated in salts of our own choice. We haven't compared this nucleus's calculated couplings with measured ones."], "values": {"sites": {"Ru1": {"isomer_shift_mm_per_s": -0.18, "quadrupole_coupling_mm_per_s": -0.76, "Vzz_1e21_V_per_m2": -9.85, "asymmetry": 0.68, "Vzz_axis": "at right angles to c"}, "Ru2": {"isomer_shift_mm_per_s": -0.23, "quadrupole_coupling_mm_per_s": 0.3, "Vzz_1e21_V_per_m2": 3.81, "asymmetry": 0.77, "Vzz_axis": "at right angles to c"}}, "mean_isomer_shift_mm_per_s": -0.22}, "structure": {"cell": {"a": 9.687, "c": 3.128}, "sites": [["Y", "4g", 0.1757, 0.6757, 0], ["Sc", "2a", 0, 0, 0], ["Ru", "2c", 0, 0.5, 0.5], ["Ru", "8j", 0.0704, 0.2232, 0.5], ["B", "4g", 0.3779, 0.8779, 0]], "relaxed_in": "r²SCAN", "starting_structure": "a calculated one from the Alexandria database"}, "ground_state": {"method": "r²SCAN", "program": "dft", "energy_above_hull_meV_per_atom": 66, "magnetic_order": "none"}, "notes_on_the_results": {"notes": ["At Ru2, a coarser mesh of k-points changes the quadrupole coupling by 0.02 mm/s.", "By Löwdin's projections, Ru1's d orbitals hold 7.32 electrons, and dxy + dx²−y² − (dxz + dyz)/2 − dz² is +0.23, with z along the axis of Vzz; Ru2's d orbitals hold 7.42 electrons, and dxy + dx²−y² − (dxz + dyz)/2 − dz² is −0.18, with z along the axis of Vzz. These counts move charge from anions to cations, so they compare only between sites with like neighbours, and to about 0.03 electron. A positive imbalance makes Vzz more positive, but uneven p orbitals, which aren't counted, often outweigh it."]}, "run_times": {"this_property": ["r²SCAN single point with electric field gradients, 2 runs (20 atoms): 13 s (288 k-points) and 60 s (640 k-points) on 16 vCPUs (Intel Xeon).", "r²SCAN single point (20 atoms, 288 k-points): 18 s on 16 vCPUs (Intel Xeon).", "Together these used 24 vCPU-minutes."]}}